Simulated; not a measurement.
{"formula": "Ni6Cu2Al", "space_group": "P4_2/mnm", "property": "magnetic ground state among collinear orders", "method": {"name": "r²SCAN", "program": "dft", "known_error": "On metals of V to Ni other than oxides and halides in our tests, it told rightly whether a magnet has a net moment or is an antiferromagnet in 82 of 96, made strong magnets' net moments 14% too large on average, and gave moments to 13 of 22 that have no magnetic order. Its competing phases and elements may have used any of our builds. Put on one zero, their energies agreed within 0.13 meV per atom in nine of ten, but about one magnetic run in fifty ended in another state."}, "notes": ["The moments are spins alone, and a site's is that within a sphere whose radius is about 0.4 of its atom's shortest bond.", "A label such as Ni1 counts that element's sites, in the structure's order.", "Moments that are too large can reverse the polarisation's sign, as they do in iron.", "In our tests r²SCAN made most magnetic metals' net moments too large, a few by over half. A weak moment can be several times too large, and even a large one may not be real."], "caution": "Some of these results are doubtful; see the notes after them.", "structure": {"cell": {"a": 7.433, "c": 3.545}, "sites": [["Ni", "4f", 0.3353, 0.3353, 0], ["Ni", "8i", 0.0029, 0.3364, 0], ["Cu", "4g", 0.3285, 0.6715, 0], ["Al", "2a", 0, 0, 0]], "relaxed_in": "r²SCAN", "starting_structure": "a calculated one from the Alexandria database"}, "values": {"magnetic_order": "ferromagnetic", "kind_of_order_is_decided_in_this_method": true, "net_moment_μB_per_formula_unit": 2.04, "magnetisation_T": 0.24, "site_moments_μB": {"Ni1": 0.32, "Ni2": 0.42}, "spin_polarisation_at_fermi_level_percent": -51, "list_of_orders": [{"order": "parallel spins", "energy_meV_per_magnetic_atom": 0}, {"order": "spins opposed in all of the Ni2–Ni2 pairs at 2.43 Å and all at 3.51 Å (0.2 μB on only 2/3 of the Ni)", "energy_meV_per_magnetic_atom": 8.2}, {"order": "spins opposed in none of the Ni2–Ni2 pairs at 2.43 Å and all at 3.51 Å (0.3 μB on only 2/3 of the Ni)", "energy_meV_per_magnetic_atom": 8.6}, {"order": "no moments", "energy_meV_per_magnetic_atom": 11.1}]}, "ground_state": {"method": "r²SCAN", "program": "dft", "energy_above_hull_meV_per_atom": 63}, "notes_on_the_results": {"notes": ["By their coarse meshes of k-points, the list's energies can be several meV off.", "The polarisation is averaged over about 0.1 eV, and is negative since it favours the minority spin.", "DFT often gives a metal weak moments that the real one lacks, so this one's may not be real.", "This is the lowest state found from 16 collinear starts. The list's distances and energies, per Ni, are from rougher runs with fewer k-points, on the structure relaxed from parallel spins. With the two compared states relaxed and with the full k-points, the best other state lies 8.3 meV per Ni higher."]}}